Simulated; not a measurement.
{"fragment": "TaH3Cp2", "formula": "TaC10H13", "abbreviations": {"Cp": "cyclopentadienyl, C5H5"}, "face": "ε-TaN(10-11)", "about": "Part of a network of reactions for the thermal atomic layer deposition of TaN on itself. The slab was cut from the crystal at rev-vdW-DF2's lattice (a = 5.210, c = 2.913 Å), and is 9.2 Å thick, with its lowest 58% of atoms held and N outermost. In rev-vdW-DF2 it had the lowest surface energy of 12 endings with the film's own formula, of 4 low-index faces that aren't polar, each in its smallest cell. In rev-vdW-DF2's tests of this slab with Cl, CO and an adatom, a finer k-mesh than the energies' moved an energy of adsorption by up to 0.02 eV (0.7%), a wider cell (where the site was the same) by 0.006 eV (0.3%), and more held layers by 0.03 eV (1.1%), where the percentages are of those energies' mean size. Vibrations are taken on a rigid slab, so by the reduced mass the stretch of a bond to one of its N, other than H's, can be a quarter or more too low. The film is taken to be this form of the crystal, though it may grow in another, or be amorphous.", "method": "Plane-wave PAW DFT. rev-vdW-DF2 made the structures and vibrations, from starts that learned potentials proposed, and r²SCAN+rVV10, optB88-vdW and RPBE are single points on those structures. optB88-vdW is close kin to rev-vdW-DF2, so their agreement shows little, and RPBE has no dispersion, so it binds large fragments too weakly. A star marks what is adsorbed. Each fragment is alone in its cell on a clean face, where a film that grows is crowded and rough. Energies are electronic, with no zero-point energy unless they say so. The slab is Ta84N84, with its lowest 98 atoms held, in a cell of 1.96 nm² by 27.5 Å, with a dipole correction. Its k-mesh is 2×2 shifted for structures and 2×2 shifted for energies, which are extrapolated from a Gaussian smearing of 0.2 eV. Each energy had a search for lower electronic states. rev-vdW-DF2's also tested for a magnet, and the other methods have spin only where it found one. Free molecules and solids were relaxed in rev-vdW-DF2 too, in cells and meshes of their own, and each method has one cutoff for them and the slab. Atoms count as bonded within 1.22 times the sum of their covalent radii plus 0.1 Å, and hollows of different stacking aren't told apart. Wavenumbers are with the slab held still, so by the reduced mass the stretch of a bond to one of its atoms is too low, by up to about half where that atom is much the lighter.", "search": "The learned potential PET-MAD relaxed 112 starts, which were made by bringing the free molecule down onto the face, and as that could put its centre on the slab, 72 more that were docked. It then tried 96 changes to the lowest. Another learned potential relaxed 144 more starts. DFT relaxed 3 of the proposed structures. Its state came from none of those searches' starts, but from a second search or a saddle's descent.", "known_errors": ["Against 9 binding energies of H, O and small molecules on Ru, Rh and Ir, derived from measurements, the mean absolute error was 0.33 eV (29% of the mean size) in rev-vdW-DF2, 0.49 (43%) in r²SCAN+rVV10, 0.33 (29%) in optB88-vdW and 0.29 (25%) in RPBE. In rev-vdW-DF2, all of them were too strong. RPBE's error is mostly that of NH₃ and two alkanes, which it binds too weakly or not at all. In rev-vdW-DF2, 7 differences between them of over 0.2 eV (0.61 on average) were 25% off, and 100% had the right sign. So rev-vdW-DF2 missed our pass mark (0.2 eV and 25%, with differences under 50% off and 85% right in sign). Trends between faces are barely tested. No measured case had a halogen, a precursor or a large ligand, or was on Mo or a compound.", "In all 26 whole reactions that were checked against tabulated enthalpies (of metal halides, carbonyls and RuO₄), all four methods put the way from the gaseous precursor to the film too far uphill, by a mean 1.6 to 1.9 eV a molecule (47% to 57% of the mean size). Their spread doesn't show this error, and how it's shared among the steps is unknown.", "A random 75 early fragments were searched again, about three times as hard and from another seed. In rev-vdW-DF2 that found a state over 0.1 eV lower (3% of a mean formation energy) in 6 of them, by at most 0.8 eV. The larger ones among them had had about 50 to 65 starts on PET-MAD, where later ones have 112."], "first_starts_that_became_something_else_on_PET-MAD": {"TaH2Cp2* + H*": 24, "TaHCp2(H2)*": 3, "TaH2(cyclo[CCHCHCHCH])(Cp)* + 2 H*": 1}, "adsorption_energy_eV": {"reaction": "TaH3Cp2(g) → TaH3Cp2*", "rev-vdW-DF2": -3.49, "r²SCAN+rVV10": -3.88, "optB88-vdW": -3.59, "RPBE": -1.39, "range": "2.49 eV, 81% of their mean size (0.39 eV without RPBE)", "signs": "agree"}, "formation_energy_eV": {"reaction": "Ta(solid) + 10 CH4(g) → TaH3Cp2* + 13.5 H2(g)", "rev-vdW-DF2": 7.39, "r²SCAN+rVV10": 8.26, "optB88-vdW": 7.25, "RPBE": 10.93, "range": "3.68 eV, 44% of their mean size (1.01 eV without RPBE)", "signs": "agree"}, "desorption": {"about": "Whole, by detailed balance with an ideal gas, assuming that every collision sticks with no barrier, on 15 sites a nm². It may react sooner. The adsorbate's atoms vibrate harmonically on a rigid slab, with imaginary modes and those under 50 cm⁻¹ raised to that, which understates the entropy of what is loosely bound.", "°C": [200, 300, 400], "rev-vdW-DF2_zero_point_change_on_adsorbing_eV": -0.09, "free_energy_of_adsorption_at_10_Pa_eV": {"rev-vdW-DF2": [-2.13, -1.84, -1.54], "r²SCAN+rVV10": [-2.51, -2.22, -1.93], "optB88-vdW": [-2.22, -1.93, -1.64], "RPBE": [-0.03, 0.27, 0.56]}, "log10_rate_constant_per_s": {"rev-vdW-DF2": [-19.1, -12.5, -8.0], "r²SCAN+rVV10": [-23.1, -15.9, -10.8], "optB88-vdW": [-20.0, -13.3, -8.7], "RPBE": [3.3, 5.9, 7.8], "range": [26.4, 21.8, 18.6], "range_without_RPBE": [4.0, 3.4, 2.8]}}, "in_rev-vdW-DF2": {"bonded": "Ta to 1 N and 2 Ta; C to 1 Ta (×3); C to 2 Ta; H to 2 Ta; H to 1 Ta", "bonds_to_the_slab_Å": {"Ta1–N(s)": [2.04], "Ta1–Ta(s)": [3.08, 3.1], "C2–Ta(s)": [2.38], "C4–Ta(s)": [2.33], "C6–Ta(s)": [2.32, 2.65], "C10–Ta(s)": [2.62], "H23–Ta(s)": [1.91, 2.1], "H24–Ta(s)": [1.93]}, "own_bonds_Å": {"C2–C4": 1.45, "C4–C6": 1.51, "Ta1–C8": 2.3, "C6–C8": 1.55, "C2–C10": 1.4, "C8–C10": 1.52, "Ta1–C12": 2.43, "Ta1–C14": 2.44, "C12–C14": 1.42, "Ta1–C16": 2.45, "C14–C16": 1.43, "Ta1–C18": 2.43, "C16–C18": 1.42, "Ta1–C20": 2.42, "C12–C20": 1.42, "C18–C20": 1.43, "Ta1–H22": 1.77, "Ta1–H23": 2.22, "Ta1–H24": 1.9}, "bader_charge_e": -1.03, "bader_charges_e": {"Ta1": 1.9, "C2": -0.14, "C4": -0.33, "C6": -0.36, "C8": -0.28, "C10": -0.15, "C12": -0.13, "C14": -0.17, "C16": -0.17, "C18": -0.14, "C20": -0.12}, "work_function_eV": {"clean": 4.27, "with_it": 3.85}, "d_band_centre_of_the_bonded_atoms_when_clean_eV": 0.88, "largest_move_of_a_slab_atom_Å": 0.2, "wavenumbers_cm-1": "49 55 59 112 121 132 152 176 211 255 294 303 313 324 390 458 507 572 585 598 690 702 732 745 780 789 806 807 812 823 828 833 861 882 890 899 913 945 946 993 1001 1010 1011 1052 1056 1061 1075 1097 1113 1159 1228 1254 1271 1320 1353 1361 1401 1418 1424 1439 1454 1758 2749 2788 3054 3073 3107 3119 3137 3149 3154 3170", "poses_and_their_eV_above_it_on_the_structures_mesh": [["Ta to 1 N and 2 Ta; C to 1 Ta (×3); C to 2 Ta; H to 2 Ta; H to 1 Ta", 0.0], ["Ta to 1 N and 2 Ta; C to 2 Ta; H to 1 Ta (×2); C to 1 Ta; H to 2 Ta (×2)", 0.27], ["Ta to 1 N and 2 Ta; C to 1 Ta; H to 2 Ta; H to 1 Ta", 0.34]], "structure_Å": "Ta1 0.00 0.00 1.72; C2 2.95 3.59 1.94; H3 3.26 4.59 2.23; C4 3.82 2.61 1.33; H5 4.90 2.57 1.53; C6 2.95 1.38 1.15; H7 3.50 0.44 1.41; C8 1.67 1.57 1.99; H9 1.92 1.30 3.04; C10 1.65 3.09 2.02; H11 0.82 3.69 2.39; C12 -0.62 1.02 3.83; H13 -0.02 1.83 4.24; C14 -1.74 1.17 2.97; H15 -2.14 2.12 2.60; C16 -2.25 -0.13 2.69; H17 -3.14 -0.37 2.10; C18 -1.43 -1.08 3.36; H19 -1.56 -2.16 3.34; C20 -0.42 -0.37 4.08; H21 0.34 -0.81 4.71; H22 1.37 -0.86 2.44; H23 -1.25 1.21 0.34; H24 -0.10 -1.85 1.30; Ta(s) -0.35 0.72 -1.27; Ta(s) 0.53 -2.05 -0.52; N(s) 1.08 -0.15 0.00; Ta(s) 2.55 3.50 -0.41; Ta(s) 2.90 0.19 -0.84; Ta(s) -3.07 1.73 -0.56"}, "notes_on_the_results": {"doubts": ["It has a ring that lies on the slab, and holds its Ta by only one carbon, so it's well on the way to splitting."]}, "run_times": ["a search for a fragment's poses with the learned potential PET-MAD (192 atoms): 3,601 s on 16 vCPUs (Intel Xeon).", "relaxations with a learned potential, and not DFT (192 atoms): 41 s on one shared H100.", "rev-vdW-DF2 relaxation of a slab, 4 runs (168 to 192 atoms): 202 to 3,314 s each on 16 vCPUs (AMD EPYC, Intel Xeon).", "a run of the DFT code that needed more memory, 2 runs (168 to 192 atoms): 312 to 422 s each on 16 vCPUs (AMD EPYC, Intel Xeon).", "rev-vdW-DF2 single point on a slab, with a search for lower electronic states, 2 runs (168 to 192 atoms): 620 to 890 s each on 32 vCPUs (AMD EPYC).", "r²SCAN+rVV10 single point on a slab, with a search for lower electronic states, 2 runs (168 to 192 atoms): 775 to 1,000 s each on 16 vCPUs (Intel Xeon).", "optB88-vdW single point on a slab, with a search for lower electronic states, 2 runs (168 to 192 atoms): 234 to 496 s each on 16 vCPUs (AMD EPYC, Intel Xeon).", "RPBE single point on a slab, with a search for lower electronic states, 2 runs (168 to 192 atoms): 208 to 431 s each on 16 vCPUs (AMD EPYC, Intel Xeon).", "rev-vdW-DF2 single point on a slab, with a search for lower electronic states (168 atoms): 192 s on 16 vCPUs (AMD EPYC).", "rev-vdW-DF2 force constants of an adsorbate by finite differences in the DFT code, 4 runs (192 atoms): 3,475 to 11,718 s each on 16 vCPUs (AMD EPYC, Intel Xeon)."]}